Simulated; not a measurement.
{"subject": "InAlP₂ with Mg on 6.25% of the In sites (6.8×10²⁰ cm⁻³)", "series": ["Dopants on 6.25% of the In sites of InAlP₂ (6.8×10²⁰ cm⁻³)", "Mg on In in InAlP₂"], "host": {"name": "InAlP₂", "space_group": "P-4m2", "conventional_vectors_ang": {"a": [0.0, -4.016, 0.0], "b": [4.016, 0.0, 0.0], "c": [0.0, 0.0, 5.694]}, "about": "Its lattice was relaxed beforehand in our DFT code, with r²SCAN. It's an ordered model of an alloy whose real crystals are usually disordered.", "conduction_edge_at": "M", "valence_edge_at": "Γ"}, "cell": {"about": "One neutral dopant in a periodic cell with the undoped lattice, so the dopants form an ordered array, all of them substitutional, with no pairs, clusters or compensating defects. It doesn't show whether so much can be dissolved, or how much of it would be active in a real sample. In particular, one neutral dopant can't form a negative DX centre by taking another's electron.", "formula": "In15Al16P32Mg", "nearest_dopants_apart_ang": 11.4, "vectors_ang": [[0.0, 0.0, -11.388], [8.033, 8.033, 5.694], [8.033, -8.033, -5.694]]}, "structure": {"method": "r²SCAN in VASP 6.6.1 (our patched build), on a k-mesh of 3×3×3, through Γ, with our own optimiser. PBEsol first relaxed 6 starts with no symmetry in a cell of 64 atoms: the dopant on its site, with its neighbours moved out or in, with a bond broken in either of two ways, and shaken. r²SCAN then relaxed the lowest few there, each with the symmetry that it nearly had, and the best once more with no symmetry and a bond stretched. A form with less symmetry is taken only if it's lower by about 0.03 eV. In r²SCAN, a dopant whose valence differs from the replaced atom's began with a moment, and unless one is given lost it, or was lower without it. A hybrid's own relaxation, which wasn't run, might trap a carrier that this leaves free.", "site": "In site, beside 4 P", "point_group": "-42m", "keeps_the_site's_symmetry": true, "dopant's_move_ang": 0.0, "bonds_ang": ["P 2.512", "P 2.512", "P 2.512", "P 2.512"], "the_replaced_atom's_bonds_ang": ["P 2.538", "P 2.538", "P 2.538", "P 2.538"], "atoms_near_the_dopant_ang": ["Mg 0.000 0.000 0.000", "P 0.000 1.971 1.556", "P 1.972 0.000 -1.556", "P -1.972 0.000 -1.556", "P 0.000 -1.971 1.556", "In 3.975 0.000 -0.021", "In -3.975 0.000 -0.021", "In 0.000 3.975 0.021", "In 0.000 -3.975 0.021", "Al 1.983 2.014 2.844", "Al -1.983 2.015 2.844", "Al -2.014 -1.983 -2.844", "Al 2.015 -1.983 -2.844", "Al 2.014 1.983 -2.844", "Al -2.015 1.983 -2.844", "Al -1.983 -2.014 2.844", "Al 1.983 -2.014 2.844"]}, "lattice_strain": {"method": "r²SCAN in VASP 6.6.1 (our patched build): the doped cell's stress, less the undoped cell's and corrected for the plane waves' cutoff and the forces left on its atoms, over the host's stiffness. This is the strain that would free the cell, to first order, averaged over the dopant's orientations. It includes the free carriers' own effect. The bands below are at the undoped lattice, and the gap's further change is the undoped host's under this strain, in r²SCAN.", "known_error": "Against measured lattices, for 17 dopants in Si, Ge, diamond, GaAs, GaSb and two oxides, the median error in the strain over the dopants' density was 0.25 Å³, or 9%, with every sign right, which passed our check. In those oxides, Nb's in SrTiO₃ was 1% too large, and Sn's in In₂O₃ 37% too small. It has no layered host.", "mean_linear_strain_percent": -0.059, "by_axis_percent": {"across c": -0.251, "along c": 0.326}, "linear_strain_over_the_dopants'_density_ang3": -0.87, "gap's_further_change_eV": -0.023}, "bands": {"method": "Each method is a self-consistent run in VASP 6.6.1 (our patched build) on the structure above, with a Gaussian smearing of 0.08 eV and no spin–orbit coupling. Our own script unfolds its orbitals by projecting them on the host's Bloch states. A doped cell's band edge is where most of the weight of the host's edge state has gone, so the dopant's own states may lie in the gap beyond it. Where the dopant splits degenerate states, an edge or valley is the mean of those that fold onto one k-point of the cell. Changes are from the same cell with no dopant, and an edge's own shift is against the mean potential at the cores of the host's atoms beyond the dopant's neighbours. A share on an atom is that of the weight within all the atoms' spheres. Carriers count as free where over half of their orbital (or 35%, if that gives a whole number of them) lies on the host's few states nearest the edge, or nearly all on its nearest dozen, and the edge itself holds some. Two filled orbitals that share one such state evenly count as one. The plane waves reach 330 eV, with the PAW files Al_GW, In_d_GW, Mg_GW and P_GW. The undoped host's Fermi surface for that many carriers comes from fine k-meshes of its primitive cell, in the same method, at 0 K, and gives the rigid bands' values. The unfolded band's shift and slope at 4 pairs of k-points then give the values with the dopant, and those with the same carriers in a uniform background in its place. Those points lie away from the array's Bragg planes, on HSE06's surface for the nearest of 0.5, 1, 2 or 3 carriers in the cell. An ordered array also slows an orbital just by mixing in the host's states that it folds nearby, as a random alloy wouldn't. So the slope is divided by that which the same mixture of up to 14 of the nearest would have in the rigid bands. The Fermi level and the edges keep the array's repulsion between those states, except among nearly level ones, whose mean is taken. The optical mass is ne²/ε₀ωp², with ωp unscreened, so a measured plasma edge lies lower by about √ε∞. It has no enhancement by phonons. None of these functionals has the carriers' dynamical screening, which narrows a real doped crystal's gap, and only the hybrid has part of their exchange. The array folds host states near the valence edge onto each other, and the dopant's self-consistent potential mixes them. The scattering potential is the root-mean-square matrix element between those that first become nearly level, about 0.19 eV from the edge and 0.55 Å⁻¹ apart, times the cell's volume. Where a second band is nearly level at the same wavevector, the mean includes the element with it too, which may be zero by symmetry. In the Born approximation the rate of scattering between them goes as its square. It isn't a mobility, and says nothing of scattering between other states. It's left out where the dopant mixes them strongly with further levels.", "known_error": "The masses missed our check against measured plasma energies: for 10 pairs of host and dopant, HSE06's median error was 32%, and the meta-GGAs' 19 to 34%. In HSE06, Mo in In₂O₃ got no mass, and counts as a miss. P in Ge was within 1%, Sn in In₂O₃ about 10% too light, C in GaAs 45% too heavy, and Nb in SrTiO₃ 65% too light. Two labs' masses for Al in ZnO themselves differ by a factor of 1.8. The rise of the absorption edge, or of the Fermi level over the valence edge, missed our check: for 10 donors in oxides and GaN, HSE06's was always above the measured one, by a median of 0.24 eV, or 82%, and the meta-GGAs' by 0.23 to 0.29 eV. It had the right order in 39 of the 41 pairs of one lab's samples that differ by over 0.05 eV. The gap's narrowing by carriers missed our check: for Si in β-Ga₂O₃ and Zn in GaAs, HSE06 gave only about 12% of that inferred from measurements, and the meta-GGAs about 5%. In our tests on F in ZnO and Al in Si, a cutoff of 620 eV with finer grids moved the meta-GGAs' change of gap, Fermi level and mass by at most 1%. For Al in 54 atoms of Si, a finer k-mesh moved HSE06's by 3%, 1% and under 1%. The array's shape matters. For 147 dopants in two shapes of cell, scaled to one concentration, r²SCAN's change of gap differed by a median of 0.012 eV (28% of it), and for one in ten by over 0.04 eV, or more than its own size. Between two shapes of cell, for 120 donors and acceptors in r²SCAN, the dopant's effect on the Fermi level differed by a median of 0.006 eV (2% of its depth), and for one in ten by over 0.04 eV (9%). Its effect on the mass differed by under 4% of the mass for nine in ten.", "HSE06, a screened hybrid": {"k_mesh": "2×2×2, shifted off Γ", "spin": "It was run without spin.", "outcome": "Each dopant gives 1 free hole to the host's valence band, or 6.8×10²⁰ cm⁻³.", "undoped_gap_eV": 2.267, "gap_change_eV": -0.016, "conduction_edge": {"shift_eV": 0.058, "weight_kept_percent": 99, "on_the_dopant_percent": 0.5}, "valence_edge": {"shift_eV": 0.074, "weight_kept_percent": 98, "on_the_dopant_percent": 0.4}, "next_valleys": [{"band": "conduction", "at": "0.21 of the way from Γ to Z", "from_the_edge_when_undoped_eV": 0.135, "change_eV": -0.003}, {"band": "conduction", "at": "R", "from_the_edge_when_undoped_eV": 0.323, "change_eV": 0.028}], "free_holes": {"with_the_dopant": {"fermi_level_below_the_valence_edge_eV": 0.22, "fermi_level_below_the_conduction_edge_eV": 2.471, "optical_mass_in_electron_masses": 0.639, "unscreened_plasma_energy_eV": 1.21}, "undoped_in_a_uniform_background": {"gap_change_eV": -0.005, "fermi_level_below_the_valence_edge_eV": 0.233, "optical_mass_in_electron_masses": 0.616, "unscreened_plasma_energy_eV": 1.23}, "undoped_with_rigid_bands": {"fermi_level_below_the_valence_edge_eV": 0.219, "optical_mass_in_electron_masses": 0.631, "optical_mass_by_axis": {"across c": 0.6, "along c": 0.705}, "unscreened_plasma_energy_eV": 1.22, "states_at_the_fermi_level_per_eV_cm3": 6.5e+21}}, "band_at_the_fermi_surface": {"slope_over_the_undoped_band's": 0.99, "at_each_pair_of_k_points": [0.99, 0.99, 0.99, 0.99], "with_only_the_seven_nearest_put_down_to_the_array": 0.98, "with_the_array's_own_slowing": 0.97, "weight_kept_percent": 96, "on_the_dopant_percent": 0.6, "mostly_in_its_shell": "p", "on_the_replaced_atom_when_undoped_percent": 1.1}, "scattering_potential_for_holes_eV_ang3": 35.0}, "r²SCAN, a meta-GGA": {"k_mesh": "5×5×5, through Γ", "spin": "It was run without spin.", "outcome": "Each dopant gives 1 free hole to the host's valence band, or 6.8×10²⁰ cm⁻³.", "undoped_gap_eV": 1.919, "gap_change_eV": 0.019, "conduction_edge": {"shift_eV": 0.057, "weight_kept_percent": 99, "on_the_dopant_percent": 0.5}, "valence_edge": {"shift_eV": 0.038, "weight_kept_percent": 98, "on_the_dopant_percent": 0.4}, "next_valleys": [{"band": "conduction", "at": "0.21 of the way from Γ to Z", "from_the_edge_when_undoped_eV": 0.133, "change_eV": -0.003}, {"band": "conduction", "at": "R", "from_the_edge_when_undoped_eV": 0.264, "change_eV": 0.027}], "free_holes": {"with_the_dopant": {"fermi_level_below_the_valence_edge_eV": 0.198, "fermi_level_below_the_conduction_edge_eV": 2.136, "optical_mass_in_electron_masses": 0.69, "unscreened_plasma_energy_eV": 1.17}, "undoped_in_a_uniform_background": {"gap_change_eV": 0.028, "fermi_level_below_the_valence_edge_eV": 0.211, "optical_mass_in_electron_masses": 0.661, "unscreened_plasma_energy_eV": 1.19}, "undoped_with_rigid_bands": {"fermi_level_below_the_valence_edge_eV": 0.213, "optical_mass_in_electron_masses": 0.656, "optical_mass_by_axis": {"across c": 0.619, "along c": 0.743}, "unscreened_plasma_energy_eV": 1.2, "states_at_the_fermi_level_per_eV_cm3": 6.8e+21}, "rigid_bands'_change_with_spin_orbit_coupling": {"fermi_level's_depth_eV": 0.025, "optical_mass_percent": 3}}, "band_at_the_fermi_surface": {"slope_over_the_undoped_band's": 0.95, "at_each_pair_of_k_points": [0.94, 0.94, 0.95, 0.96], "with_only_the_seven_nearest_put_down_to_the_array": 0.94, "with_the_array's_own_slowing": 0.93, "weight_kept_percent": 96, "on_the_dopant_percent": 0.6, "mostly_in_its_shell": "p", "on_the_replaced_atom_when_undoped_percent": 1.1}, "scattering_potential_for_holes_eV_ang3": 31.0}, "TASK, a meta-GGA made for band gaps": {"k_mesh": "5×5×5, through Γ", "spin": "It was run without spin.", "outcome": "Each dopant gives 1 free hole to the host's valence band, or 6.8×10²⁰ cm⁻³.", "undoped_gap_eV": 2.309, "gap_change_eV": 0.059, "conduction_edge": {"shift_eV": 0.098, "weight_kept_percent": 96, "on_the_dopant_percent": 0.3}, "valence_edge": {"shift_eV": 0.04, "weight_kept_percent": 98, "on_the_dopant_percent": 0.3}, "next_valleys": [{"band": "conduction", "at": "0.21 of the way from Γ to Z", "from_the_edge_when_undoped_eV": 0.373, "change_eV": -0.044}, {"band": "conduction", "at": "R", "from_the_edge_when_undoped_eV": 0.367, "change_eV": -0.012}], "free_holes": {"with_the_dopant": {"fermi_level_below_the_valence_edge_eV": 0.203, "fermi_level_below_the_conduction_edge_eV": 2.571, "optical_mass_in_electron_masses": 0.677, "unscreened_plasma_energy_eV": 1.18}, "undoped_in_a_uniform_background": {"gap_change_eV": 0.018, "fermi_level_below_the_valence_edge_eV": 0.218, "optical_mass_in_electron_masses": 0.645, "unscreened_plasma_energy_eV": 1.21}, "undoped_with_rigid_bands": {"fermi_level_below_the_valence_edge_eV": 0.22, "optical_mass_in_electron_masses": 0.64, "optical_mass_by_axis": {"across c": 0.608, "along c": 0.718}, "unscreened_plasma_energy_eV": 1.21, "states_at_the_fermi_level_per_eV_cm3": 6.5e+21}}, "band_at_the_fermi_surface": {"slope_over_the_undoped_band's": 0.95, "at_each_pair_of_k_points": [0.94, 0.94, 0.94, 0.96], "with_only_the_seven_nearest_put_down_to_the_array": 0.94, "with_the_array's_own_slowing": 0.93, "weight_kept_percent": 96, "on_the_dopant_percent": 0.5, "on_the_replaced_atom_when_undoped_percent": 1.0}, "scattering_potential_for_holes_eV_ang3": 32.0, "notes": ["This method puts another state lowest at the conduction edge's k-point than the others do, so its edge and its change of gap are that state's."]}, "LAK, a meta-GGA made for gaps and bonding": {"k_mesh": "5×5×5, through Γ", "spin": "It was run without spin.", "outcome": "Each dopant gives 1 free hole to the host's valence band, or 6.8×10²⁰ cm⁻³.", "undoped_gap_eV": 2.322, "gap_change_eV": 0.017, "conduction_edge": {"shift_eV": 0.06, "weight_kept_percent": 99, "on_the_dopant_percent": 0.4}, "valence_edge": {"shift_eV": 0.042, "weight_kept_percent": 98, "on_the_dopant_percent": 0.4}, "next_valleys": [{"band": "conduction", "at": "0.21 of the way from Γ to Z", "from_the_edge_when_undoped_eV": 0.137, "change_eV": -0.011}, {"band": "conduction", "at": "R", "from_the_edge_when_undoped_eV": 0.323, "change_eV": 0.018}], "free_holes": {"with_the_dopant": {"fermi_level_below_the_valence_edge_eV": 0.187, "fermi_level_below_the_conduction_edge_eV": 2.526, "optical_mass_in_electron_masses": 0.729, "unscreened_plasma_energy_eV": 1.13}, "undoped_in_a_uniform_background": {"gap_change_eV": 0.024, "fermi_level_below_the_valence_edge_eV": 0.199, "optical_mass_in_electron_masses": 0.699, "unscreened_plasma_energy_eV": 1.16}, "undoped_with_rigid_bands": {"fermi_level_below_the_valence_edge_eV": 0.201, "optical_mass_in_electron_masses": 0.695, "optical_mass_by_axis": {"across c": 0.662, "along c": 0.77}, "unscreened_plasma_energy_eV": 1.16, "states_at_the_fermi_level_per_eV_cm3": 7e+21}}, "band_at_the_fermi_surface": {"slope_over_the_undoped_band's": 0.95, "at_each_pair_of_k_points": [0.95, 0.95, 0.95, 0.96], "with_only_the_seven_nearest_put_down_to_the_array": 0.94, "with_the_array's_own_slowing": 0.93, "weight_kept_percent": 95, "on_the_dopant_percent": 0.6, "mostly_in_its_shell": "p", "on_the_replaced_atom_when_undoped_percent": 1.1}, "scattering_potential_for_holes_eV_ang3": 34.0}, "agreement": "The methods agree on the number of free carriers. At the undoped lattice the gap narrows in HSE06, and widens in r²SCAN, TASK and LAK. Against the rigid bands', the optical mass changes by no more than 8% in HSE06, r²SCAN, TASK and LAK."}, "run_times": ["PBEsol relaxation of a doped cell in VASP, 6 runs (64 atoms): 166 to 402 s each on 8 vCPUs (AMD EPYC).", "r²SCAN relaxation of a doped cell in VASP, 2 runs (64 atoms): 473 to 1,661 s each on 32 vCPUs (AMD EPYC).", "r²SCAN bands of the doped cell in VASP (64 atoms): 1,339 s on 32 vCPUs (AMD EPYC).", "r²SCAN stress of the doped cell in VASP (64 atoms): 945 s on 32 vCPUs (AMD EPYC).", "r²SCAN stress of the undoped cell in VASP (64 atoms): 1,398 s on 32 vCPUs (AMD EPYC).", "r²SCAN bands of the undoped cell in VASP (64 atoms): 1,363 s on 32 vCPUs (AMD EPYC).", "r²SCAN bands of the undoped cell with carriers in a uniform background in VASP (64 atoms): 1,674 s on 32 vCPUs (Intel Xeon).", "TASK bands of the doped cell in VASP (64 atoms): 756 s on 32 vCPUs (AMD EPYC).", "TASK bands of the undoped cell in VASP (64 atoms): 1,674 s on 32 vCPUs (AMD EPYC).", "TASK bands of the undoped cell with carriers in a uniform background in VASP (64 atoms): 1,071 s on 32 vCPUs (AMD EPYC).", "LAK bands of the doped cell in VASP (64 atoms): 1,395 s on 32 vCPUs (AMD EPYC).", "LAK bands of the undoped cell in VASP (64 atoms): 798 s on 32 vCPUs (AMD EPYC).", "LAK bands of the undoped cell with carriers in a uniform background in VASP (64 atoms): 1,392 s on 32 vCPUs (Intel Xeon).", "HSE06 bands of the doped cell in VASP (64 atoms): 6,977 s on 32 vCPUs (AMD EPYC).", "HSE06 bands of the undoped cell in VASP (64 atoms): 6,565 s on 32 vCPUs (Intel Xeon).", "HSE06 bands of the undoped cell with carriers in a uniform background in VASP (64 atoms): 6,407 s on 32 vCPUs (Intel Xeon)."]}